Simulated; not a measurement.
{"formula": "Ir5In3", "space_group": "Cmmm", "property": "optical response and colour of a metal", "method": {"name": "r²SCAN", "program": "dft", "known_error": "In our tests on 21 metals, its reflectance near 633 nm missed the measured one by 4 percentage points in the median, but by 19 to 28 in copper, TiN and AuAl₂, and in an earlier test by 38 in VN."}, "notes": ["The spectrum is that of independent particles, without local fields or spin–orbit coupling. The free electrons' damping isn't calculated, but taken as 0.1 eV. The transitions between bands are smeared by 0.1 eV, and their lifetimes, which would smooth peaks and dips, are left out.", "A reflectance is a flat surface's at normal incidence, and the colour is that of its mirror reflection in daylight. They and ε are means over polarisations. The film is free-standing and has that mean ε, and the sunlight is AM1.5G. The sphere is far smaller than the wavelength, and a value for a range is a mean over photon energy.", "The lowest plasmon is taken as the first energy at which ε₁ rises through zero with an ε₂ under 2, or under 5 if that zero is sharp. The strongest peak of energy loss can lie far higher. Over 8 eV ε₁ often grazes zero, so the plasmon can be many eV wide, and another zero could have counted. Its energy hasn't been tested against measurement."], "values": {"unscreened_plasma_energy_of_free_electrons_eV": 3.82, "least_unscreened_plasma_energy_over_polarisations_eV": 3.0, "polarisation_of_plasmon_and_onset": "along a", "lowest_plasmon_eV": 16.84, "interband_onset_eV": null, "reflectance_percent": {"450 nm": 55, "550 nm": 56, "633 nm": 61, "650 nm": 61}, "permittivity_at_633_nm": {"ε1": -5.5, "ε2": 21}, "interband_ε2": {"0.5 eV": 100, "0.75 eV": 62, "1 eV": 48, "1.25 eV": 43, "1.5 eV": 33, "2 eV": 20, "3 eV": 13, "5 eV": 7.5}, "plasmonic_quality_−ε1/ε2_at_633_nm": 0.26, "colour_CIELAB": {"L*": 80, "a*": 1, "b*": 2, "C*": 2}, "sunlight_absorbed_by_an_opaque_piece_percent": 37, "daylight_through_a_10_nm_film_percent": 22, "width_of_hyperbolic_range_eV": 0.0, "absorption_of_a_small_sphere_in_water_um2_per_um3": {"400 to 700 nm": 15, "700 to 1350 nm": 3.9}, "mean_interband_ε2_from_800_to_2500_nm": 54}, "structure": {"cell": {"a": 7.449, "b": 8.369, "c": 4.139}, "sites": [["Ir", "2a", 0, 0, 0], ["Ir", "4e", 0.25, 0.25, 0], ["Ir", "4h", 0.2542, 0, 0.5], ["In", "2b", 0.5, 0, 0], ["In", "4j", 0, 0.2354, 0.5]], "relaxed_in": "r²SCAN", "starting_structure": "a guess, made by putting other elements into a known structure and scaling its cell"}, "ground_state": {"method": "r²SCAN", "program": "dft", "energy_above_hull_meV_per_atom": 175, "magnetic_order": "none"}, "notes_on_the_results": {"notes": ["The free electrons' plasma energy is 3.82 eV (4.4 along a, 3.0 along b and 3.9 along c). The plasmon is given for light polarised along a, where the crystal conducts best. That polarisation's ε₁ first rises through zero at 4.44 eV, but with an ε₂ of 7.8 that is too damped to count as a plasmon. The lowest zero that is sharp, or has little loss, is the plasmon at 16.84 eV.", "Up to 8 eV, the mean ε₂ of the transitions between bands has a local peak of 9.0 at 7.4 eV. For light polarised along a, the ε₂ of the transitions between bands is already over 1 at 0.3 eV, the lowest energy that is looked at, so no onset is given. A clear window, in which it stays under 1 just above the plasmon, is looked for only where the plasmon lies under 5 eV.", "At 633 nm, by axis, ε is −13 + 19i along a, 0.43 + 19i along b and −3.6 + 26i along c. Depending on the polarisation, it reflects 69% along a, 52% along b and 60% along c, a contrast of 17 points.", "The absorption of a small sphere of it in water has no strong, clear peak between 0.5 and 5 eV, but rises to 55 μm² per μm³ by 5 eV. The sphere's plasmon needs ε₁ near −3.5 and a small ε₂.", "From 6.91 eV to 7.45 eV, ε₁ is negative for one polarisation and positive for another, and that is the widest of several such stretches. But to count as hyperbolic it has to be larger in size than ε₂ in both, and no such range is 0.05 eV wide. Within that stretch it comes nearest at 7.32 eV, where ε is −0.69 + 7.4i along a, 0.14 + 9.3i along b and 1.5 + 9.3i along c."]}, "run_times": {"this_property": ["r²SCAN single point with independent-particle optics (8 atoms, 512 k-points, 129 bands, k·p interpolation between the k-points): 3.1 min on 4 vCPUs (AMD EPYC)."]}}